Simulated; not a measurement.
{"material": "amorphous Ti₀.₆Ga₀.₄O₁.₁N₀.₄₇ on GaN", "family": "amorphous insulators on GaN and silicon carbide", "design": {"channel": "GaN", "host": "Ti", "guest": "Ga", "share": 0.4, "nitrogen": 0.3}, "what": "one cell of amorphous Ti₀.₆Ga₀.₄O₁.₁N₀.₄₇", "formula": "Ga18Ti27N22O48", "method": "Quenched from the melt with the learned potential PET-MAD, which also gave the vibrations, and relaxed with its cell in r²SCAN (our DFT code). The gap with vibrations is from one snapshot, so its difference from the gap at rest is noisy. A gap is at Γ. It passes over one filled level for every 20 anions, and up to as many empty ones that are spread over fewer than ten atoms. The optical permittivity is from r²SCAN in VASP.", "check_against_measurements": {"summary": "Barriers for holes were compared with 18 photoemission values from three groups, mostly of simple oxides on GaN. A change of insulator within one group's values was 0.63 eV off, against 1.03 eV for predicting no change, but among the metal oxides alone it was hardly better than predicting no change. Barriers for electrons failed the same check (1.6 eV off, no better than no change), and oxynitrides, the interface's own dipole and the other properties are unchecked.", "properties": {"barrier for holes": {"bar": "missed, with an error in a change of 0.63 eV, where 0.5 was allowed and predicting no change gives 1.03", "least_change_taken_as_resolved": "0.65 eV"}}, "failed": {"barrier for electrons": "an error in a change of 1.63 eV, against a bar of 0.50 and 1.60 for predicting no change"}}, "known_limit": "Against 12 measured cases on GaN and SiC, ten of this method's conduction edges were within about 0.8 eV, as often high as low. MgO's was about 3 eV too low, and that of an oxide of Al and Ti 1.5 eV too high. So a change in the barrier for electrons between insulators was no better than predicting none.", "caveats": ["By our own rule, a cell is partly crystallised if its cations' strongest Bragg peak is over half a perfect crystal's. Glassy ones have 0.15 to 0.4 of it, and some lie between.", "The hybrid's gaps of these glasses can miss those of real films by about 2 eV either way. Silica's is 9.9 eV against a measured 8.9 (Afanas'ev and Stesmans, 2000), and MgO's barriers on GaN are 2.3 eV for holes and 0.1 for electrons, against a measured 1.2 and 2.8 (Supardan and colleagues, 2019)."], "quench_ps": 15.0, "partly_crystallised": false, "density_g_cm3": 4.094, "optical_permittivity_zz": 5.139, "gap_ev": {"r2scan": 2.699, "hse06": 3.69, "dielectric_dependent_pbe0": 3.974, "dielectric_dependent_pbe0_with_vibrations": 3.784}, "cations": {"Ga": {"anions_around": 4.056, "median_bond_angstrom": 1.896}, "Ti": {"anions_around": 5.37, "median_bond_angstrom": 1.944}}, "largest_force_left_ev_angstrom": 0.021, "structure_from_learned_potential": {"lattice_angstrom": [[11.37, 0.0, 0.0], [0.0, 11.37, 0.0], [0.0, 0.0, 11.37]], "sites_fractional": [["N", 0.2192, 0.1414, 0.4206], ["O", 0.3682, 0.4032, 0.6802], ["O", 0.7111, 0.9935, 0.8744], ["N", 0.553, 0.2973, 0.4922], ["Ti", 0.2848, 0.2353, 0.242], ["Ti", 0.8428, 0.7663, 0.7425], ["Ga", 0.9834, 0.6486, 0.2811], ["Ti", 0.2894, 0.7855, 0.601], ["N", 0.5827, 0.8366, 0.0257], ["O", 0.571, 0.5594, 0.8705], ["O", 0.5076, 0.0091, 0.7926], ["Ti", 0.7001, 0.9542, 0.0703], ["Ti", 0.4388, 0.9934, 0.646], ["O", 0.9671, 0.5749, 0.9576], ["Ga", 0.9016, 0.3731, 0.2785], ["Ti", 0.458, 0.8409, 0.1727], ["Ga", 0.3464, 0.2494, 0.7526], ["O", 0.9705, 0.3107, 0.4159], ["O", 0.8077, 0.8453, 0.1269], ["Ga", 0.499, 0.4193, 0.9329], ["O", 0.5958, 0.1122, 0.0304], ["Ga", 0.579, 0.9481, 0.3874], ["O", 0.3987, 0.9962, 0.1402], ["Ga", 0.1593, 0.4663, 0.1956], ["O", 0.1169, 0.9417, 0.1244], ["N", 0.1559, 0.7423, 0.925], ["Ga", 0.2444, 0.5088, 0.6679], ["Ti", 0.224, 0.5849, 0.4055], ["O", 0.8426, 0.912, 0.6811], ["O", 0.4321, 0.759, 0.8757], ["N", 0.6152, 0.9818, 0.221], ["O", 0.169, 0.8776, 0.5361], ["O", 0.7291, 0.2702, 0.9203], ["Ga", 0.4972, 0.7052, 0.4773], ["O", 0.3273, 0.3299, 0.4403], ["N", 0.9981, 0.3031, 0.9275], ["N", 0.7984, 0.1191, 0.5443], ["O", 0.9141, 0.0003, 0.3043], ["O", 0.7468, 0.4348, 0.3095], ["Ti", 0.8759, 0.7015, 0.045], ["Ti", 0.3921, 0.1819, 0.4699], ["Ti", 0.9472, 0.9431, 0.1595], ["O", 0.1783, 0.4674, 0.5204], ["Ti", 0.9787, 0.4373, 0.0381], ["N", 0.3368, 0.1291, 0.6283], ["O", 0.3725, 0.3509, 0.1763], ["O", 0.156, 0.3303, 0.2889], ["N", 0.8634, 0.3174, 0.1166], ["Ti", 0.7717, 0.743, 0.4596], ["O", 0.5844, 0.4211, 0.0702], ["Ti", 0.7968, 0.0538, 0.7414], ["Ga", 0.6047, 0.35, 0.3445], ["Ti", 0.1604, 0.3075, 0.4548], ["O", 0.91, 0.122, 0.8178], ["N", 0.2792, 0.5608, 0.2498], ["O", 0.3171, 0.7833, 0.1276], ["O", 0.6358, 0.4117, 0.6992], ["O", 0.6274, 0.2397, 0.2273], ["Ti", 0.0624, 0.3156, 0.7674], ["Ga", 0.155, 0.7815, 0.0865], ["O", 0.2785, 0.9595, 0.9323], ["Ti", 0.682, 0.5877, 0.2545], ["O", 0.5342, 0.4899, 0.2997], ["Ti", 0.6476, 0.5982, 0.7135], ["O", 0.3351, 0.6773, 0.473], ["O", 0.921, 0.8218, 0.4714], ["N", 0.088, 0.6652, 0.4081], ["O", 0.4686, 0.8345, 0.3374], ["Ti", 0.7707, 0.3737, 0.7726], ["O", 0.5255, 0.6575, 0.1558], ["N", 0.2205, 0.178, 0.104], ["N", 0.2012, 0.2503, 0.8228], ["Ti", 0.4207, 0.5081, 0.1784], ["Ga", 0.6427, 0.169, 0.554], ["O", 0.7966, 0.5219, 0.7959], ["O", 0.4535, 0.8351, 0.5787], ["Ga", 0.1694, 0.2696, 0.9808], ["O", 0.0091, 0.0526, 0.5315], ["N", 0.5337, 0.5892, 0.5965], ["O", 0.4204, 0.1523, 0.3044], ["O", 0.8263, 0.655, 0.3266], ["Ti", 0.5122, 0.6639, 0.9821], ["Ga", 0.2495, 0.0219, 0.0746], ["Ti", 0.5859, 0.154, 0.8689], ["Ga", 0.9282, 0.2227, 0.5479], ["Ga", 0.0482, 0.756, 0.5427], ["Ga", 0.5838, 0.8732, 0.8611], ["N", 0.7191, 0.8958, 0.4494], ["N", 0.2355, 0.6712, 0.7073], ["N", 0.8693, 0.0548, 0.0651], ["Ti", 0.2826, 0.8245, 0.8575], ["Ga", 0.6997, 0.3189, 0.0993], ["O", 0.7594, 0.6078, 0.111], ["N", 0.523, 0.0547, 0.508], ["Ti", 0.8774, 0.1923, 0.9782], ["N", 0.4736, 0.2706, 0.8632], ["N", 0.9955, 0.4953, 0.21], ["O", 0.8986, 0.325, 0.6815], ["O", 0.6584, 0.7564, 0.7758], ["N", 0.0037, 0.7474, 0.1477], ["Ga", 0.5083, 0.4265, 0.5899], ["Ti", 0.165, 0.064, 0.5502], ["O", 0.8646, 0.7743, 0.9023], ["O", 0.0994, 0.2409, 0.6029], ["O", 0.3997, 0.5366, 0.0091], ["Ti", 0.5262, 0.106, 0.1798], ["O", 0.6694, 0.173, 0.7238], ["O", 0.2996, 0.9078, 0.7121], ["Ti", 0.0845, 0.643, 0.8142], ["Ti", 0.8652, 0.9787, 0.4563], ["O", 0.1127, 0.473, 0.7652], ["O", 0.1503, 0.4235, 0.0409], ["O", 0.6294, 0.6794, 0.3861], ["O", 0.7695, 0.6715, 0.6086], ["N", 0.997, 0.7159, 0.6971]]}, "structure_after_r2scan": {"lattice_angstrom": [[11.532, -0.208, 0.191], [-0.208, 11.28, 0.072], [0.191, 0.072, 11.306]], "sites_fractional": [["N", 0.216, 0.1354, 0.4231], ["O", 0.366, 0.3984, 0.682], ["O", 0.7203, 0.0131, 0.8703], ["N", 0.5489, 0.2948, 0.4947], ["Ti", 0.2891, 0.2281, 0.2434], ["Ti", 0.8426, 0.756, 0.7485], ["Ga", 0.9895, 0.6445, 0.2851], ["Ti", 0.2895, 0.7808, 0.6012], ["N", 0.5857, 0.8425, 0.0213], ["O", 0.5545, 0.5535, 0.8558], ["O", 0.5147, 0.0114, 0.7902], ["Ti", 0.7056, 0.9558, 0.0759], ["Ti", 0.4433, 0.9902, 0.6462], ["O", 0.9586, 0.5683, 0.9625], ["Ga", 0.8985, 0.3671, 0.2788], ["Ti", 0.446, 0.8336, 0.1713], ["Ga", 0.3455, 0.2403, 0.7522], ["O", 0.9737, 0.3135, 0.4122], ["O", 0.8059, 0.8457, 0.1338], ["Ga", 0.4896, 0.4136, 0.9295], ["O", 0.606, 0.1233, 0.0287], ["Ga", 0.587, 0.9501, 0.386], ["O", 0.4068, 0.9962, 0.1296], ["Ga", 0.162, 0.4625, 0.196], ["O", 0.1106, 0.9469, 0.1151], ["N", 0.1455, 0.7343, 0.9254], ["Ga", 0.2405, 0.4963, 0.6719], ["Ti", 0.2249, 0.5842, 0.4056], ["O", 0.8376, 0.9093, 0.6918], ["O", 0.4127, 0.7486, 0.8926], ["N", 0.6231, 0.9909, 0.2215], ["O", 0.1733, 0.8738, 0.5409], ["O", 0.7333, 0.284, 0.91], ["Ga", 0.4968, 0.7091, 0.4682], ["O", 0.3312, 0.3239, 0.4428], ["N", 0.0039, 0.2915, 0.9427], ["N", 0.8071, 0.1261, 0.5449], ["O", 0.9238, 0.0116, 0.2999], ["O", 0.7512, 0.4258, 0.3268], ["Ti", 0.8726, 0.6992, 0.0497], ["Ti", 0.3954, 0.1782, 0.4703], ["Ti", 0.947, 0.9447, 0.1571], ["O", 0.1829, 0.4604, 0.5208], ["Ti", 0.9809, 0.4329, 0.0436], ["N", 0.337, 0.1198, 0.6285], ["O", 0.3812, 0.3468, 0.1839], ["O", 0.1631, 0.3236, 0.2888], ["N", 0.854, 0.3189, 0.1156], ["Ti", 0.7739, 0.7497, 0.461], ["O", 0.5833, 0.4249, 0.0583], ["Ti", 0.8084, 0.0621, 0.7281], ["Ga", 0.5983, 0.3502, 0.3443], ["Ti", 0.1647, 0.3011, 0.4534], ["O", 0.9219, 0.1433, 0.7991], ["N", 0.2836, 0.5526, 0.2529], ["O", 0.2958, 0.795, 0.1456], ["O", 0.6415, 0.4221, 0.6861], ["O", 0.6198, 0.2468, 0.2239], ["Ti", 0.0573, 0.2929, 0.7759], ["Ga", 0.1458, 0.7842, 0.0857], ["O", 0.2763, 0.9558, 0.9317], ["Ti", 0.7007, 0.5792, 0.2753], ["O", 0.5458, 0.4949, 0.2916], ["Ti", 0.634, 0.6055, 0.7086], ["O", 0.3349, 0.6771, 0.4717], ["O", 0.9234, 0.8251, 0.4685], ["N", 0.0903, 0.663, 0.4101], ["O", 0.4737, 0.8335, 0.3362], ["Ti", 0.7688, 0.3975, 0.7687], ["O", 0.4958, 0.6709, 0.1409], ["N", 0.2305, 0.176, 0.103], ["N", 0.1981, 0.2415, 0.8223], ["Ti", 0.4251, 0.5075, 0.1732], ["Ga", 0.6483, 0.1723, 0.5519], ["O", 0.7882, 0.5505, 0.7938], ["O", 0.4533, 0.8342, 0.5766], ["Ga", 0.1706, 0.2661, 0.9845], ["O", 0.0094, 0.0302, 0.5423], ["N", 0.529, 0.5923, 0.5871], ["O", 0.4181, 0.1421, 0.3058], ["O", 0.8373, 0.6436, 0.3442], ["Ti", 0.5157, 0.6704, 0.9705], ["Ga", 0.2565, 0.0187, 0.0757], ["Ti", 0.593, 0.1608, 0.8644], ["Ga", 0.9227, 0.2477, 0.5531], ["Ga", 0.0453, 0.757, 0.5407], ["Ga", 0.6008, 0.8911, 0.8613], ["N", 0.7256, 0.9041, 0.4494], ["N", 0.2298, 0.6613, 0.7061], ["N", 0.8699, 0.0537, 0.0598], ["Ti", 0.2762, 0.8193, 0.8596], ["Ga", 0.6949, 0.3262, 0.0909], ["O", 0.7551, 0.6057, 0.124], ["N", 0.5302, 0.0552, 0.5074], ["Ti", 0.8709, 0.1929, 0.9735], ["N", 0.4721, 0.2635, 0.8584], ["N", 0.0, 0.491, 0.2112], ["O", 0.8953, 0.3499, 0.6811], ["O", 0.6449, 0.7567, 0.7868], ["N", 0.9959, 0.7482, 0.1511], ["Ga", 0.5056, 0.4272, 0.5881], ["Ti", 0.16, 0.0569, 0.5548], ["O", 0.8572, 0.774, 0.9086], ["O", 0.0875, 0.2352, 0.6029], ["O", 0.3973, 0.5251, 0.0094], ["Ti", 0.5288, 0.1065, 0.1769], ["O", 0.6759, 0.178, 0.7175], ["O", 0.3054, 0.8985, 0.7145], ["Ti", 0.0829, 0.6337, 0.8108], ["Ti", 0.8743, 0.9858, 0.4532], ["O", 0.1058, 0.46, 0.7689], ["O", 0.1526, 0.4218, 0.041], ["O", 0.6367, 0.6889, 0.3808], ["O", 0.7616, 0.6828, 0.61], ["N", 0.9945, 0.715, 0.6997]]}, "run_times": ["r²SCAN and HSE06 on the channel's crystal in our DFT code (4 atoms): 11 s on 16 vCPUs (Intel Xeon).", "melt, quench and vibrations of the glass with PET-MAD, 6 runs (115 atoms): 1,394 to 2,117 s each on 4 vCPUs (AMD EPYC, Intel Xeon).", "r²SCAN relaxation of the glass in our DFT code, 6 runs (115 atoms): 445 to 1,252 s each on 16 vCPUs (AMD EPYC, Intel Xeon).", "levels of the glass in our DFT code, once with HSE06 and twice with dielectric-dependent PBE0, 6 runs (115 atoms): 505 to 1,079 s each on 16 vCPUs (AMD EPYC, Intel Xeon).", "melt and quench of the insulator on the channel with PET-MAD, 10 runs (299 atoms): 1,449 to 1,948 s each on 16 vCPUs (AMD EPYC).", "r²SCAN relaxation of the stack in our DFT code, 10 runs (389 atoms): 359 to 1,301 s each on 16 vCPUs (AMD EPYC, Intel Xeon)."]}